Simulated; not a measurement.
{"formula": "C18H16MnN5O4", "space_group": "P-1", "property": "lattice thermal conductivity", "of": {"temperature_K": 300}, "method": {"name": "the phonons' Boltzmann equation with three-phonon, four-phonon and isotope scattering but none by spins, and wave-like tunnelling between branches, on forces from r²SCAN+rVV10", "program": "The DFT code, phono3py 4.13 and FourPhonon 1.3, with our own scripts for the force constants", "known_error": "In our tests near 300 K, some in PBEsol, crystals that were too anharmonic for this method or had imaginary modes came out at 0.3 to 4 times the measured value."}, "notes": ["The forces are those of the antiferromagnetic state that was calculated, at 0 K. Heat that the spins carry is left out, and so is their scattering of phonons. That scattering would lower the lattice's part, above all where the spins are disordered. In our test at 300 K, MnF₂, MnO and MnTe, and NiO and Fe₂O₃ with a U, came out at 0.7 to 1.4 times their measured conductivities, but Cr₂O₃ at 3.4 times.", "An element's sites are numbered in the order in which the structure lists them.", "Wavevectors q are in the reciprocal axes of the conventional cell.", "The remaining notes are on the crystal's structure and ground state.", "r²SCAN makes azides too stable beside N₂. So an azide can seem stable though the real one would release energy by giving off N₂.", "Without a U, the gap in r²SCAN+rVV10 of a compound with moments on an open d shell can be several times too narrow.", "r²SCAN+rVV10 can choose the wrong magnetic order, or give one to a crystal that really has none."], "caution": "Some of these results are doubtful; see the notes after them.", "values": {"conductivity_W_per_m_K": null}, "structure": {"cell": {"a": 6.226, "b": 6.582, "c": 11.727, "alpha": 79.23, "beta": 82.77, "gamma": 60.38}, "sites": [["Mn", "1a", 0, 0, 0], ["C", "2i", 0.018, 0.9569, 0.7533], ["C", "2i", 0.1428, 0.0946, 0.7168], ["C", "2i", 0.1814, 0.158, 0.5979], ["C", "2i", 0.1542, 0.2525, 0.1407], ["C", "2i", 0.1719, 0.2484, 0.2702], ["C", "2i", 0.2376, 0.1567, 0.801], ["C", "2i", 0.3122, 0.2789, 0.5611], ["C", "2i", 0.3731, 0.2776, 0.761], ["C", "2i", 0.4093, 0.3366, 0.6436], ["O", "2i", 0.0394, 0.1233, 0.3283], ["O", "2i", 0.2124, 0.1025, 0.9133], ["N", "1e", 0.5, 0.5, 0], ["N", "2i", 0.0421, 0.1018, 0.1408], ["N", "2i", 0.3266, 0.6272, 0.0529], ["H", "2i", 0.0358, 0.4293, 0.0964], ["H", "2i", 0.1077, 0.1093, 0.5351], ["H", "2i", 0.0795, 0.4223, 0.2972], ["H", "2i", 0.3409, 0.3257, 0.4692], ["H", "2i", 0.3333, 0.1805, 0.0942], ["H", "2i", 0.36, 0.1476, 0.3002], ["H", "2i", 0.4513, 0.319, 0.8252], ["H", "2i", 0.5155, 0.4285, 0.6155]], "relaxed_in": "r²SCAN+rVV10", "starting_structure": "a measured one from the Crystallography Open Database"}, "ground_state": {"method": "r²SCAN+rVV10", "program": "dft", "energy_above_hull_meV_per_atom": 254, "magnetic_order": "antiferromagnetic"}, "notes_on_the_results": {"notes": ["The conductivity isn't settled, since the calculation gives its phonons a mean width of 9.4% of their frequencies, which is too wide for the method, whose limit is 8%. That width may be the method's error, since the crystal has stiff bonds, with phonons up to 3198 cm⁻¹, and where such bonds swing, as in a molecular ion, this method can overstate four-phonon scattering. Without four-phonon scattering, whose calculated rates are unsure once they are so high, the mean width would be 2.5%. The fitted force constants give no imaginary phonon.", "Much of the heat would pass by tunnelling between modes, which this method overestimates in a crystal of weakly bound layers, chains or molecules. The solution itself came to 1.75 W/(m K), as a mean over directions. That and the figures below may be far off, and count as no values. In our tests, crystals that were too anharmonic mostly came out at 0.4 to 0.9 times their measured conductivities, but CuI at 4 times. The force constants were fitted to the forces in 70 randomly displaced supercells, with Born charges found by perturbation theory with PBEsol+U, on the crystal as relaxed in that, with a U of 3.9 eV on Mn.", "By direction, the solution came to 1.87 W/(m K) along a, 1.69 along b and 1.68 along c, and its principal values are 1.56, 1.76 and 1.94. The lowest lies 38° from the normal to a and b. The lowest isn't settled, since much of it is tunnelling between modes, which this method overestimates across weakly bound layers or chains. The middle principal value, 1.76, may be too high, since 72% of it is tunnelling between modes, which this method overestimates across weakly bound chains or molecules.", "The heat capacity is 1.66 MJ/(m³ K). In displacements as large as classical thermal motion's, the cubic forces are 12% of the harmonic ones. The strongest bonds set that figure, which says little of a loosely held atom. Over all the modes, most of which carry little heat, the phonons' widths are on average 9.4% of their frequencies, and would be 2.5% without four-phonon scattering. Four-phonon collisions make 33% of the scattering of those that carry the heat.", "Half of the heat is carried by phonons below 42 cm⁻¹, and nine tenths below 100, in a spectrum that reaches 3198 and whose widest gap runs from 2120 to 3064. Half is carried by free paths of over 6.5 nm, in modes that hold 0.96% of the heat capacity. Half is carried by phonons that are faster than 2.2 km/s, and half by those that live longer than 2.6 ps. These medians follow whichever modes still carry the heat, so more scattering can raise them.", "By frequency, in steps of 20 cm⁻¹ from zero, the shares of the heat are 17, 29, 34, 7, 4, 2, 1 and 2%, with 5% above 160. By branch, counted from the lowest at each wavevector, the first 6 carry 24, 31, 16, 10, 3 and 3%, and the other 126 together 13%.", "These are the 8 modes with the largest shares of the heat on this mesh of 105 wavevectors, each with its number of equivalent wavevectors, its frequency, speed and lifetime, and their joint share: branch 2 at q = (1/7, 1/7, 0), ×2, 19 cm⁻¹, 2.7 km/s, 9.3 ps, 4.5%; branch 2 at q = (1/7, −2/35, 0), ×2, 19 cm⁻¹, 2.3 km/s, 7.3 ps, 3.4%; branch 4 at q = (0, 0, 1/3), ×2, 41 cm⁻¹, 3.2 km/s, 3.8 ps, 3.2%; branch 1 at q = (1/7, −2/35, 0), ×2, 15 cm⁻¹, 1.7 km/s, 12 ps, 3.1%; branch 3 at q = (0, 1/5, 0), ×2, 45 cm⁻¹, 3.5 km/s, 3.0 ps, 3.1%; branch 2 at q = (0, 1/5, 0), ×2, 32 cm⁻¹, 3.0 km/s, 3.5 ps, 2.7%; branch 1 at q = (0, 0, 1/3), ×2, 15 cm⁻¹, 1.6 km/s, 12 ps, 2.4%; branch 3 at q = (1/7, 1/7, 0), ×2, 38 cm⁻¹, 3.7 km/s, 2.5 ps, 2.3%. The modes nearest Γ also stand for the longer waves that the mesh misses, so their shares, and those of the lowest frequencies, depend on the mesh. The four-phonon rates are sampled at random, so the lifetime and share of a mode that is scattered mostly that way can be far off.", "It would be 20% higher without four-phonon scattering, the same with one isotope of each element, and the same by relaxation times, which treat every collision as resisting the flow. Tunnelling between modes gives 75% of it, or 1.3 W/(m K), which is left out of the shares of the heat above. Our own correction for the longest sound waves, which phono3py's mesh samples poorly, gives 5% of the conductivity. In grains of 100 nm, whose walls scatter every phonon, it is 1.71 W/(m K), or 98% as much. That includes 1.3 W/(m K) of tunnelling, which was calculated again with the walls' scattering added to the modes' widths. Of the heat in those grains, tunnelling aside, half is carried below 44 cm⁻¹ and nine tenths below 108, and the lowest three branches carry 70%. Tunnelling isn't calculated again for the mean values without four-phonon scattering and with one isotope of each element, but is held at 1.3 W/(m K).", "By the fitted force constants, the lowest optical mode at Γ is 49 cm⁻¹, with 41% of its kinetic energy on C (18% on C7 and 14% on C3), 23% on Mn, 17% on O and 12% on N; and the lowest mode of the waves that double the cell, at q = (0, 0, 1/2), is 19 cm⁻¹, with 36% of its kinetic energy on C, 23% on N, 21% on Mn and 17% on O (12% on O2). Under 40 cm⁻¹ the fit can be off by tens of cm⁻¹, and can hide a weak instability. A mode can be low because its atoms are heavy, so these shares needn't show which atom is held most loosely.", "At 300 K its phonons are strongly damped. Heat then also shifts their frequencies, which is left out, and can change the value by a third or more. The widths and the four-phonon share may be too high, and the conductivity too low, since the crystal has stiff bonds, with phonons up to 3198 cm⁻¹, and where such bonds swing, as in a molecular ion, this method can overstate four-phonon scattering. Hydrogen's zero-point motion is large, and its effect on the force constants is left out. In our test, r²SCAN gave LiH 1.5 times its measured conductivity, and NaH 3 times a pressed pellet's.", "In its harmonic spectrum, by frozen waves, a mode at Γ or on the zone's boundary is too soft, beside the calculation's noise, to be sure of its frequency or that it's real.", "The remaining notes are on the crystal's structure and ground state.", "Its volume ends 6% smaller than in the measured structure from which it began. The calculation leaves out thermal and zero-point expansion."]}, "run_times": {"this_property": ["Drawing of randomly displaced supercells: 37 s on 4 vCPUs (AMD EPYC).", "r²SCAN+rVV10 single point, 74 runs (spin-polarised): from 31 s (264 atoms, 3 k-points) to 7.2 min (440 atoms, 4 k-points) on 16 vCPUs, summing to 1.8 h.", "PBEsol+U single point, 2 runs (88 atoms, 12 k-points, spin-polarised): 13 to 14 s each on 16 vCPUs (AMD EPYC).", "PBEsol+U search for the lowest filling of the orbitals (88 atoms, 6 k-points, spin-polarised, light settings): 17 s on 16 vCPUs (AMD EPYC).", "PBEsol+U relaxation, 2 runs (88 atoms, spin-polarised): 35 s (54 k-points, 2 steps) and 82 s (12 k-points, 17 steps) on 16 vCPUs (AMD EPYC).", "PBEsol+U single point with band energies, 2 runs (88 atoms, 54 k-points, spin-polarised): 78 s (bands at 83 k-points) and 2.5 min (bands at 45 k-points) on 16 vCPUs.", "PBEsol+U DFPT permittivity and Born charges with their ground state (88 atoms, 20 k-points, further k-points of its own for the field's response, spin-polarised): 2.2 min on 16 vCPUs (AMD EPYC).", "phono3py and FourPhonon, phonon Boltzmann transport with three-phonon scattering and randomly sampled four-phonon processes, after a fit of force constants to given forces (44 atoms, 105 three-phonon q-points): 75 min on 16 vCPUs (Intel Xeon).", "Together these used 52 vCPU-hours."]}}